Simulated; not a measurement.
{"material": "amorphous SiO₂/largely crystalline HfO₂ with an oxide layer of 75% Sc and 25% Gd", "family": "dipole layers between amorphous silica and largely crystalline hafnia", "design": {"dopant": "Sc", "codopant": "Gd", "share": 25}, "added_cations_1e14_per_cm2": {"Gd": 1.81, "Sc": 5.44}, "method": "Learned potentials made this structure. NEP89 quenched the two films, and PET-MAD relaxed them, and then, with every mass set to 25 u, melted the middle of the stack at 5000 K, held it at 3200 K for 4.5 ps, cooled it to 1400 K in 9 ps and then to 100 K, and relaxed it. r²SCAN in VASP at 420 eV (PAW, Γ point, dipole correction) then relaxed it for up to 12 steps, towards 0.12 eV/Å. Atoms tagged 0 stayed where the potentials put them, and those tagged 2 moved as one body. A threshold shift is the vacuum step of a blank, which is the same stack with a layer of HfO₂, less this stack's. The learned potential is poor for open 4f shells, so it melted Y in place of Gd, and only the DFT relaxation tells the two apart. There Gd is trivalent, with its 4f electrons held in the core, so their levels are left out of the gap. Our DFT code has no PAW file of Eu, Gd or Yb with 4f in the core, so VASP calculated these cells. The undoped ones are our DFT code's.", "check_against_measurements": "This method missed its check: for six elements, differences between mean shifts were 0.32 V off, where 0.25 was allowed and predicting no change gives 0.44. That supports a large change's direction, and not its size. The other quantities are unchecked. Measured with Gd alone, in other stacks: about −0.35 V from a cap of unknown dose, though +0.11 V without the gate's silicon overlayer (Caraveo-Frescas et al., Applied Physics Letters, 2012). Measured with Sc alone, in other stacks: −0.05 V for a whole film of its oxide, with fixed charge taken out (Adachi et al., ECS Transactions 11(4), 157, 2007).", "limits": "There is no silicon channel, gate metal or fixed charge, and the layer was put at the interface by hand. The potentials have no explicit long-range electrostatics. PET-MAD's energies favour large dipoles more than r²SCAN's do, so it probably exaggerates differences between layers. The slab's free faces can set its gap. The melt's height is fixed by an assumed volume for each oxide, which the added thickness mostly repeats.", "note": "This is one small glass. Its step scatters from glass to glass by 0.6 to 1.2 V, depending on the layer, so only the mean of many is a prediction. A state's shares are of its weight inside VASP's PAW spheres, and another division would give other shares.", "zero_of_the_shifts": "The blank only adds HfO₂ to HfO₂, which should shift nothing, yet its vacuum step lies 0.26 ± 0.05 V from that of the stack with no layer, for an unknown cause. So the zero of these shifts is unsure by about that much, and those from the blank were mostly more negative than the measured ones.", "threshold_shift_of_all_cells_V": {"mean": -0.302, "standard_error": 0.073, "cells": 128, "mean_from_the_stack_with_no_layer": -0.037}, "r2SCAN": {"vacuum_step_hafnia_less_silica_eV": -1.756, "slab_gap_eV": 4.108, "highest_filled_state_shares": {"Si": 0.0, "O": 0.9, "Hf": 0.1, "Sc": 0.0, "Gd": 0.0}, "lowest_empty_state_shares": {"Si": 0.0, "O": 0.13, "Hf": 0.84, "Sc": 0.03, "Gd": 0.0}, "threshold_shift_V": -0.266, "largest_force_left_eV_per_angstrom": 0.298, "dopants": {"Gd": {"effective_coordination_number": 5.21, "oxygen_bond_angstrom": 2.342, "share_of_its_oxygens_on_Si": 0.55, "share_of_its_oxygens_on_Hf": 0.45}, "Sc": {"effective_coordination_number": 4.54, "oxygen_bond_angstrom": 2.057, "share_of_its_oxygens_on_Si": 0.5, "share_of_its_oxygens_on_Hf": 0.5}}, "Si_O_Si_bridges": 42, "oxygens_on_one_Si": 12, "O_O_bonds": 0}, "structure_from_the_learned_potentials": {"cell_angstrom": [10.5, 10.5, 29.0], "elements": "Si O Si O Si O Si Si O O O Si O Si O O O Si O O O O Si O Si O O O O Si O O O O O O Si Si Si Si Si O O O O O Si O O O O O O O O O Si O O O Si Si O O O Si O Si O O Si Si O O Hf Hf O O Hf O Hf O O O O Hf Hf O Hf O Hf O O Hf O O O O O Hf O Hf O O O O Hf O O O O Hf O O Hf O O Hf Hf O O Hf O Hf Hf O Hf O O O Hf O O O Hf O O O O O O Hf Hf O Sc Sc O O O O O O O Sc Gd O O O Sc Sc Gd O O Sc", "tags": "01010000111111011111110110011001001011101000011110000010000101001101001012122112212112211222111221112121111122121111221112221212122122122212122211111111111111111111", "positions_angstrom": [[3.743, 9.258, 7.363], [4.975, 4.519, 10.45], [0.996, 9.025, 6.522], [4.265, 2.2, 11.405], [5.669, 6.847, 7.529], [3.729, 0.395, 7.576], [1.188, 6.043, 6.202], [9.689, 3.949, 5.971], [1.539, 9.583, 17.587], [2.793, 8.011, 12.183], [6.451, 6.805, 15.52], [8.735, 1.235, 9.386], [1.285, 7.372, 10.191], [1.495, 3.988, 10.812], [6.398, 7.084, 8.954], [9.674, 9.482, 12.54], [3.789, 1.657, 14.169], [7.416, 0.462, 13.218], [0.235, 4.564, 9.991], [9.052, 10.398, 10.198], [5.504, 5.07, 13.03], [1.113, 2.738, 11.728], [3.985, 4.706, 6.324], [9.19, 4.18, 12.521], [4.461, 1.294, 12.74], [5.349, 4.508, 5.398], [6.988, 3.467, 7.231], [8.902, 2.506, 10.366], [6.039, 1.364, 13.309], [10.188, 5.199, 8.636], [9.614, 4.097, 7.598], [1.709, 10.403, 13.187], [8.946, 6.193, 8.921], [3.477, 3.138, 6.562], [2.077, 5.276, 11.692], [4.702, 2.614, 8.644], [6.105, 4.72, 11.593], [8.588, 9.381, 11.35], [4.183, 3.167, 10.075], [4.295, 1.884, 7.259], [8.411, 2.998, 11.834], [2.595, 9.152, 6.214], [4.532, 5.652, 7.574], [8.241, 4.316, 5.265], [0.747, 9.041, 8.132], [2.64, 3.532, 9.778], [1.703, 6.875, 11.696], [8.322, 7.98, 10.653], [0.539, 6.904, 12.797], [8.18, 1.117, 6.227], [0.695, 7.567, 5.855], [9.844, 1.242, 8.236], [0.072, 10.287, 6.033], [0.232, 5.026, 5.384], [1.874, 9.874, 10.58], [2.716, 5.594, 5.798], [6.854, 4.629, 6.08], [5.634, 1.477, 6.447], [7.288, 1.22, 8.638], [6.84, 3.274, 11.726], [9.772, 1.103, 6.585], [0.094, 10.013, 16.941], [5.046, 8.304, 7.026], [3.22, 8.6, 8.756], [7.214, 5.729, 11.001], [7.718, 6.728, 9.846], [6.85, 6.189, 6.59], [1.732, 8.73, 9.401], [0.929, 5.877, 7.813], [10.278, 2.436, 5.787], [2.6, 9.64, 12.039], [7.044, 1.832, 7.142], [6.337, 3.415, 18.861], [2.87, 3.099, 21.722], [8.134, 7.48, 16.15], [1.621, 6.591, 23.308], [5.724, 4.846, 23.732], [9.316, 6.798, 14.685], [2.488, 9.94, 19.556], [0.474, 4.842, 23.735], [1.622, 3.093, 23.308], [7.084, 0.991, 18.733], [8.119, 3.093, 21.722], [4.14, 1.562, 20.178], [0.239, 2.756, 14.31], [9.533, 8.341, 22.204], [6.871, 3.094, 23.309], [3.825, 6.564, 17.907], [2.534, 2.98, 19.687], [0.477, 8.342, 23.729], [4.284, 8.345, 22.204], [5.398, 10.095, 21.919], [3.045, 6.004, 15.076], [5.001, 4.779, 18.167], [1.356, 4.659, 19.45], [0.476, 1.344, 23.731], [8.118, 6.597, 21.722], [9.342, 0.006, 17.867], [3.747, 3.024, 18.04], [5.198, 8.284, 18.178], [2.917, 4.847, 23.68], [7.885, 6.855, 19.652], [0.147, 6.59, 21.919], [7.868, 2.233, 15.761], [6.762, 8.629, 19.653], [1.518, 8.278, 19.95], [5.153, 1.52, 18.459], [8.953, 4.924, 19.928], [0.149, 3.094, 21.918], [2.868, 10.093, 21.721], [9.273, 8.308, 20.054], [9.534, 4.842, 22.205], [1.253, 6.595, 17.795], [6.241, 6.345, 18.593], [8.288, 10.04, 19.609], [9.187, 1.32, 20.192], [8.168, 1.347, 23.68], [1.62, 10.092, 23.306], [2.502, 7.338, 16.34], [1.614, 1.261, 19.488], [4.044, 8.153, 19.954], [9.534, 1.344, 22.204], [5.726, 1.344, 23.734], [6.87, 6.594, 23.307], [8.21, 2.946, 19.526], [2.918, 8.344, 23.679], [2.503, 6.609, 19.594], [2.918, 1.346, 23.674], [9.749, 8.946, 16.017], [8.165, 4.845, 23.677], [4.284, 4.845, 22.205], [3.974, 4.861, 20.005], [8.169, 8.344, 23.68], [8.118, 10.095, 21.723], [10.34, 5.128, 18.075], [5.398, 3.094, 21.92], [2.869, 6.594, 21.722], [5.727, 8.347, 23.731], [9.545, 3.159, 18.092], [0.145, 10.093, 21.918], [4.257, 10.186, 18.446], [4.286, 1.344, 22.203], [6.872, 10.094, 23.309], [5.397, 6.596, 21.917], [0.334, 1.446, 12.927], [9.867, 2.569, 16.087], [0.566, 0.782, 16.003], [4.082, 10.282, 12.254], [5.511, 1.106, 16.457], [8.832, 6.539, 17.811], [7.19, 9.954, 11.98], [4.008, 8.68, 16.401], [10.428, 4.565, 16.173], [5.896, 2.546, 15.22], [2.762, 10.454, 15.455], [8.59, 1.59, 12.776], [1.678, 8.602, 15.035], [6.979, 8.94, 17.138], [7.492, 0.295, 16.523], [5.003, 5.754, 14.776], [0.021, 5.005, 13.942], [5.326, 4.243, 16.138], [7.686, 10.239, 14.606], [10.419, 8.393, 14.055]]}, "structure_after_r2SCAN": {"cell_angstrom": [10.5, 10.5, 29.0], "elements": "Si O Si O Si O Si Si O O O Si O Si O O O Si O O O O Si O Si O O O O Si O O O O O O Si Si Si Si Si O O O O O Si O O O O O O O O O Si O O O Si Si O O O Si O Si O O Si Si O O Hf Hf O O Hf O Hf O O O O Hf Hf O Hf O Hf O O Hf O O O O O Hf O Hf O O O O Hf O O O O Hf O O Hf O O Hf Hf O O Hf O Hf Hf O Hf O O O Hf O O O Hf O O O O O O Hf Hf O Sc Sc O O O O O O O Sc Gd O O O Sc Sc Gd O O Sc", "tags": "01010000111111011111110110011001001011101000011110000010000101001101001012122112212112211222111221112121111122121111221112221212122122122212122211111111111111111111", "positions_angstrom": [[3.743, 9.258, 7.363], [4.807, 4.48, 10.493], [0.996, 9.025, 6.522], [4.126, 2.061, 11.256], [5.669, 6.847, 7.529], [3.729, 0.395, 7.576], [1.188, 6.043, 6.202], [9.689, 3.949, 5.971], [0.968, 9.432, 17.433], [2.583, 7.947, 12.27], [5.876, 6.633, 15.296], [8.729, 1.068, 9.361], [1.241, 7.336, 10.153], [1.424, 3.957, 10.822], [6.398, 7.084, 8.954], [9.547, 9.541, 12.443], [3.568, 1.772, 13.974], [7.186, 0.342, 13.161], [0.153, 4.526, 10.005], [8.925, 10.086, 9.93], [5.452, 4.704, 13.056], [1.072, 2.758, 11.806], [3.985, 4.706, 6.324], [9.011, 4.006, 12.524], [4.269, 1.231, 12.625], [5.349, 4.508, 5.398], [6.988, 3.467, 7.231], [8.998, 2.137, 10.544], [5.825, 1.259, 13.224], [10.188, 5.199, 8.636], [9.614, 4.097, 7.598], [1.597, 10.382, 13.202], [8.946, 6.193, 8.921], [3.477, 3.138, 6.562], [1.996, 5.264, 11.684], [4.702, 2.614, 8.644], [6.027, 4.539, 11.554], [8.467, 9.307, 11.255], [4.066, 3.13, 10.028], [4.295, 1.884, 7.259], [8.276, 2.8, 11.848], [2.595, 9.152, 6.214], [4.532, 5.652, 7.574], [8.241, 4.316, 5.265], [0.747, 9.041, 8.132], [2.524, 3.495, 9.733], [1.516, 6.831, 11.687], [8.226, 7.796, 10.832], [0.241, 6.826, 12.658], [8.18, 1.117, 6.227], [0.695, 7.567, 5.855], [9.844, 1.242, 8.236], [0.072, 10.287, 6.033], [0.232, 5.026, 5.384], [1.784, 9.822, 10.593], [2.716, 5.594, 5.798], [6.854, 4.629, 6.08], [5.634, 1.477, 6.447], [7.288, 1.22, 8.638], [6.747, 3.074, 11.467], [9.772, 1.103, 6.585], [-0.502, 9.805, 16.788], [5.046, 8.304, 7.026], [3.22, 8.6, 8.756], [7.109, 5.569, 10.946], [7.677, 6.629, 9.868], [6.85, 6.189, 6.59], [1.717, 8.697, 9.393], [0.929, 5.877, 7.813], [10.278, 2.436, 5.787], [2.45, 9.57, 12.072], [7.044, 1.832, 7.142], [5.693, 3.201, 18.652], [2.179, 2.893, 21.502], [7.592, 7.271, 15.916], [0.93, 6.385, 23.088], [5.033, 4.639, 23.512], [8.85, 6.588, 14.513], [1.883, 9.757, 19.353], [-0.216, 4.636, 23.515], [0.931, 2.887, 23.088], [6.436, 0.778, 18.539], [7.428, 2.886, 21.502], [3.479, 1.318, 19.96], [0.066, 2.599, 14.311], [8.842, 8.135, 21.984], [6.18, 2.887, 23.089], [3.19, 6.346, 17.725], [1.891, 2.783, 19.475], [-0.214, 8.136, 23.508], [3.593, 8.139, 21.984], [4.708, 9.889, 21.699], [2.374, 5.752, 14.847], [4.36, 4.576, 17.983], [0.721, 4.461, 19.258], [-0.214, 1.138, 23.511], [7.427, 6.39, 21.502], [8.727, -0.212, 17.7], [3.116, 2.821, 17.841], [4.602, 8.058, 17.994], [2.227, 4.641, 23.46], [7.248, 6.648, 19.439], [-0.544, 6.384, 21.699], [7.306, 2.013, 15.628], [6.121, 8.419, 19.454], [0.899, 8.091, 19.731], [4.519, 1.326, 18.249], [8.301, 4.718, 19.739], [-0.542, 2.888, 21.698], [2.177, 9.886, 21.5], [8.613, 8.103, 19.85], [8.843, 4.635, 21.985], [0.63, 6.395, 17.6], [5.59, 6.137, 18.426], [7.639, 9.832, 19.403], [8.515, 1.116, 19.985], [7.478, 1.141, 23.46], [0.929, 9.886, 23.085], [1.915, 7.088, 16.157], [0.981, 1.074, 19.277], [3.401, 7.984, 19.741], [8.843, 1.138, 21.984], [5.035, 1.137, 23.514], [6.179, 6.388, 23.087], [7.567, 2.74, 19.308], [2.228, 8.137, 23.459], [1.854, 6.419, 19.39], [2.227, 1.139, 23.453], [9.238, 8.64, 15.94], [7.474, 4.638, 23.457], [3.593, 4.639, 21.985], [3.32, 4.646, 19.812], [7.478, 8.138, 23.46], [7.427, 9.889, 21.503], [9.704, 4.933, 17.904], [4.707, 2.888, 21.7], [2.178, 6.388, 21.502], [5.036, 8.14, 23.511], [8.908, 2.974, 17.898], [-0.546, 9.886, 21.698], [3.607, 9.998, 18.163], [3.595, 1.137, 21.983], [6.181, 9.888, 23.089], [4.706, 6.39, 21.697], [0.177, 1.363, 12.864], [9.322, 2.376, 15.888], [-0.064, 0.548, 15.821], [3.944, 10.179, 12.249], [4.898, 0.916, 16.271], [8.184, 6.316, 17.607], [7.075, 9.968, 11.804], [3.465, 8.385, 16.207], [9.877, 4.385, 16.036], [5.342, 2.444, 15.046], [2.332, 10.253, 15.489], [8.373, 1.491, 12.919], [1.161, 8.446, 14.925], [6.398, 8.71, 16.959], [6.874, 0.102, 16.36], [4.463, 5.566, 14.547], [-0.067, 4.848, 13.898], [4.718, 4.138, 15.988], [7.329, 9.951, 14.477], [9.929, 8.212, 13.939]]}, "run_times": ["melt and quench of 2 cells with the learned potential PET-MAD, 64 runs (164 atoms): 2,049 to 6,253 s each on 4 vCPUs (AMD EPYC, Intel Xeon).", "r²SCAN relaxation in VASP, 128 runs (164 atoms): 1,185 to 4,456 s each on 16 vCPUs (AMD EPYC, Intel Xeon).", "HSE06 single point in VASP, 4 runs (164 atoms): 1,251 to 1,996 s each on 16 vCPUs (AMD EPYC, Intel Xeon)."]}